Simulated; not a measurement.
{"formula": "Cr3Fe3SiAs2", "space_group": "P-62m", "property": "relaxed structure and formation energy", "method": {"name": "r²SCAN", "program": "dft", "known_error": "On magnetic metals in our tests, it missed measured formation enthalpies by 0.08 eV per atom and volumes by 2% on average. Its competing phases and elements may have used any of our builds. Put on one zero, their energies agreed within 0.13 meV per atom in nine of ten, but about one magnetic run in fifty ended in another state."}, "notes": ["A learned potential took the relaxation's first steps, and DFT finished it. No distortion of lower symmetry was looked for, except any that an order of spins or orbitals brings, so the crystal may be unstable against one.", "The hull is built from a list of measured and predicted phases of these elements, in the same method. Most of those were relaxed by a learned potential and then loosely by DFT, which in a few left the potential's cell as it was.", "In our tests the cohesive energies of 22 transition metals missed by 0.4 eV per atom on average, and a compound carries its elements' errors in proportion.", "The states at the Fermi level are averaged over about 0.1 eV.", "Our list of phases has no other structure of this formula, so none was compared.", "r²SCAN puts the magnetic metals Cr, Fe and Co too low in energy beside many of their compounds, so one that has been made can seem unstable, most of all where that element is among its competing phases. In our tests, the formation energies of CoSb, Co₂P, Zr₂Co, HfCo₂, FeGe, FeSi and Cr₃Si lay about 0.1 to 0.2 eV per atom above measured ones, but those of Pt's alloys with Cr or Fe (CrPt₃, FePt, FePt₃ and Fe₃Pt) lay about as far below.", "r²SCAN can give a metal moments that are too large, or that the real one lacks, and can choose the wrong order.", "r²SCAN's large moments on Cr made several metals' volumes over 5% too large in our tests."], "caution": "Some of these results are doubtful; see the notes after them.", "values": {"formation_energy_eV_per_atom": -0.173, "energy_above_hull_meV_per_atom": 103, "cohesive_energy_eV_per_atom": 4.05, "band_gap_eV": 0.0, "states_at_fermi_level_per_eV_per_atom": 0.58, "unenhanced_sommerfeld_coefficient_mJ_per_K2_per_mol_of_atoms": 1.37, "density_g_per_cm3": 6.99, "volume_Å3_per_atom": 13.24, "magnetic_order": "antiferromagnetic", "kind_of_order_is_decided_in_this_method": true, "net_moment_μB_per_formula_unit": 0.0, "dimensions_of_bonding": 3, "is_polar": false, "nearest_neighbours_Å": {"Fe–Si": 2.34, "Fe–As": 2.4, "Cr–Si": 2.47}, "neighbours": {"Cr": "1 Si at 2.47 Å, 4 As at 2.61 Å and 6 Fe (4 at 2.79 and 2 at 2.86 Å)", "Fe": "2 Si at 2.34 Å, 2 As at 2.40 Å, 2 Fe at 2.64 Å and 6 Cr (4 at 2.79 and 2 at 2.86 Å)", "Si": "6 Fe at 2.34 Å and 3 Cr at 2.47 Å", "As": "3 Fe at 2.40 Å and 6 Cr at 2.61 Å [AsFe₃Cr₆ tricapped trigonal prism]"}, "shortest_distances_of_other_pairs_Å": {"Cr–Cr": 3.31, "Si–Si": 3.54}, "lowest_mixture_of_other_formulas": [{"formula": "CrAs", "space_group": "P6_3/mmc", "share_of_atoms": 0.444, "formation_energy_eV_per_atom": -0.404, "structure_is_from": "the Materials Project"}, {"formula": "Fe3Si", "space_group": "Pm-3n", "share_of_atoms": 0.444, "formation_energy_eV_per_atom": -0.217, "structure_is_from": "our own calculations"}, {"formula": "Cr", "share_of_atoms": 0.111}], "energy_above_that_mixture_meV_per_atom": 103}, "structure": {"cell": {"a": 6.233, "c": 3.543}, "sites": [["Cr", "3f", 0.3958, 0, 0], ["Fe", "3g", 0.7557, 0, 0.5], ["Si", "1a", 0, 0, 0], ["As", "2d", "1/3", "2/3", 0.5]], "relaxed_in": "r²SCAN", "before_relaxation": {"source": "a calculated one from the Materials Project", "space_group": "P-62m", "cell": {"a": 6.025, "c": 3.611}, "sites": [["Cr", "3f", 0.4095, 0, 0], ["Fe", "3g", 0.7572, 0, 0.5], ["Si", "1a", 0, 0, 0], ["As", "2d", "1/3", "2/3", 0.5]]}}, "notes_on_the_results": {"notes": ["Through its 4 As, Cr shares edges with 6 Cr, and corners with 8 Cr (Cr–As–Cr 137°). That count leaves out Fe and Si.", "The formation energy is relative to antiferromagnetic bcc Cr, ferromagnetic bcc Fe, diamond Si and black As (not its usual form).", "The Fe₃Si in the mixture lies 15 meV per atom below a measured form, which is in space group Fm-3m (COD 9015475).", "A non-collinear magnetic order, of which none was calculated, is likely to be lower.", "In its magnetic order, a distortion strains the crystal by up to 0.4% and shifts atoms by up to 0.07 Å, which is averaged out in the structure that is given."]}, "run_times": {"relaxation_and_ground_state": ["The learned potential PET-OMat, first guess at the structure, which DFT may not use (9 atoms): 6 s on 4 vCPUs (AMD EPYC).", "r²SCAN single point, 12 runs (9 atoms): from 12 s (112 k-points, spin-polarised) to 44 s (896 k-points, spin-polarised) on 4 vCPUs (AMD EPYC), summing to 5.1 min.", "r²SCAN single point, 17 runs (spin-polarised): from 11 s (9 atoms, 539 k-points, light settings) to 42 s (18 atoms, 448 k-points) on 16 vCPUs (AMD EPYC), summing to 6.5 min.", "r²SCAN relaxation, 5 runs (spin-polarised): from 25 s (9 atoms, 360 k-points, 7 steps) to 2.1 min (18 atoms, 180 k-points, 13 steps) on 16 vCPUs (AMD EPYC), summing to 4.1 min.", "r²SCAN single point with band energies (18 atoms, 448 k-points, bands at 195 k-points, spin-polarised): 80 s on 16 vCPUs (AMD EPYC).", "Together these used 3.5 vCPU-hours."]}}